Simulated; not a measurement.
{"formula": "ZrTi5Ru6", "space_group": "Immm", "property": "relaxed structure and formation energy", "method": {"name": "r²SCAN", "program": "dft", "known_error": "On alloys and other crystals with few anions or none in our tests, it missed measured formation enthalpies by 0.05 eV per atom and volumes by 1.5% on average. Its competing phases and elements may have used any of our builds. Put on one zero, their energies agreed within 0.13 meV per atom in nine of ten, but about one magnetic run in fifty ended in another state."}, "notes": ["A learned potential took the relaxation's first steps, and DFT finished it. No distortion of lower symmetry was looked for, except any that an order of spins or orbitals brings, so the crystal may be unstable against one.", "The hull is built from a list of measured and predicted phases of these elements, in the same method. Most of those were relaxed by a learned potential and then loosely by DFT, which in a few left the potential's cell as it was.", "In our tests the cohesive energies of 22 transition metals missed by 0.4 eV per atom on average, and a compound carries its elements' errors in proportion.", "The states at the Fermi level are averaged over about 0.1 eV.", "A label such as Ti1 counts that element's sites, in the structure's order.", "The formation energy is relative to ω-Zr (lower in r²SCAN than its usual form), ω-Ti (lower in r²SCAN than its usual form) and hcp Ru.", "Our list of phases has no other structure of this formula, so none was compared."], "structure": {"cell": {"a": 4.381, "b": 6.211, "c": 13.153}, "sites": [["Zr", "2a", 0, 0, 0], ["Ti", "2d", 0.5, 0, 0.5], ["Ti", "4i", 0, 0, 0.3337], ["Ti", "4j", 0.5, 0, 0.1704], ["Ru", "4h", 0, 0.2426, 0.5], ["Ru", "8l", 0, 0.2534, 0.1693]], "relaxed_in": "r²SCAN", "before_relaxation": {"source": "a calculated one from the Alexandria database", "space_group": "Immm", "cell": {"a": 4.415, "b": 6.235, "c": 13.199}, "sites": [["Zr", "2a", 0, 0, 0], ["Ti", "2d", 0.5, 0, 0.5], ["Ti", "4i", 0, 0, 0.3336], ["Ti", "4j", 0.5, 0, 0.17], ["Ru", "4h", 0, 0.2422, 0.5], ["Ru", "8l", 0, 0.2537, 0.1695]]}}, "values": {"formation_energy_eV_per_atom": -0.792, "energy_above_hull_meV_per_atom": 27, "cohesive_energy_eV_per_atom": 6.37, "band_gap_eV": 0.0, "states_at_fermi_level_per_eV_per_atom": 0.21, "unenhanced_sommerfeld_coefficient_mJ_per_K2_per_mol_of_atoms": 0.49, "density_g_per_cm3": 8.69, "volume_Å3_per_atom": 14.91, "magnetic_order": "none", "dimensions_of_bonding": 3, "is_polar": false, "nearest_neighbours_Å": {"Ti–Ru": 2.61, "Zr–Ru": 2.71}, "neighbours": {"Zr": "8 Ru (4 at 2.71 and 4 at 2.73 Å) and 6 Ti (2 at 3.11 and 4 at 3.13 Å)", "Ti1": "8 Ru (4 at 2.66 and 4 at 2.70 Å), 4 Ti at 3.10 Å and 2 Zr at 3.11 Å", "Ti2": "8 Ru (2 at 2.66, 4 at 2.67 and 2 at 2.68 Å) and 6 Ti (2 at 3.07, 2 at 3.10 and 2 at 3.11 Å)", "Ti3": "8 Ru (2 at 2.61, 4 at 2.70 and 2 at 2.75 Å), 4 Ti (2 at 3.07 and 2 at 3.11 Å) and 2 Zr at 3.13 Å", "Ru1": "6 Ti (4 at 2.66 and 2 at 2.75 Å), 2 Zr at 2.71 Å and 6 Ru (1 at 3.01, 4 at 3.12 and 1 at 3.20 Å)", "Ru2": "7 Ti at 2.61 to 2.70 Å, 1 Zr at 2.73 Å and 6 Ru at 3.05 to 3.15 Å"}, "lowest_mixture_of_other_formulas": [{"formula": "TiRu", "space_group": "Pm-3m", "share_of_atoms": 0.833, "formation_energy_eV_per_atom": -0.839, "structure_is_from": "the Materials Project"}, {"formula": "ZrRu", "space_group": "Pm-3m", "share_of_atoms": 0.167, "formation_energy_eV_per_atom": -0.72, "structure_is_from": "the Materials Project"}], "energy_above_that_mixture_meV_per_atom": 27}, "notes_on_the_results": {"notes": ["No lower state came from starting with parallel spins."]}, "run_times": {"relaxation_and_ground_state": ["The learned potential PET-MAD, first guess at the structure, which DFT may not use (12 atoms): 11 s on 4 vCPUs (AMD EPYC).", "r²SCAN single point, 5 runs (12 atoms): from 13 s (48 k-points, spin-polarised) to 42 s (480 k-points) on 4 vCPUs (Intel Xeon), summing to 2.4 min.", "r²SCAN relaxation, 2 runs (12 atoms): 10 s (192 k-points, 5 steps) and 25 s (480 k-points, 4 steps) on 16 vCPUs (Intel Xeon).", "r²SCAN single point with band energies (12 atoms, 243 k-points, bands at 220 k-points): 24 s on 16 vCPUs (Intel Xeon).", "Together these used 26 vCPU-minutes."]}}